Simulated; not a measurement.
{"formula": "SrLa2Sn2", "space_group": "P4/mbm", "property": "relaxed structure and formation energy", "method": {"name": "r²SCAN", "program": "dft", "known_error": "On alloys and other crystals with few anions or none in our tests, it missed measured formation enthalpies by 0.05 eV per atom and volumes by 1.5% on average. Its competing phases and elements may have used any of our builds. Put on one zero, their energies agreed within 0.13 meV per atom in nine of ten, but about one magnetic run in fifty ended in another state."}, "notes": ["A learned potential took the relaxation's first steps, and DFT finished it. No distortion of lower symmetry was looked for, except any that an order of spins or orbitals brings, so the crystal may be unstable against one.", "The values with spin–orbit coupling rest on a further run, with no atom moved. All the others leave it out.", "The hull is built from a list of measured and predicted phases of these elements, in the same method. Most of those were relaxed by a learned potential and then loosely by DFT, which in a few left the potential's cell as it was.", "The states at the Fermi level are averaged over about 0.1 eV.", "Our list of phases has no other structure of this formula, so none was compared.", "r²SCAN puts grey tin, the reference for Sn, about 0.1 eV per atom too far below white tin, the metal (against the real difference in Mehl et al., arXiv:2010.07168). So a metal's formation energy can be about 0.1 eV too high for each Sn atom, as our fit to measured intermetallics also finds, with a wide scatter. That changes its energy above the hull only where elemental Sn is a competing phase."], "values": {"formation_energy_eV_per_atom": -0.772, "energy_above_hull_meV_per_atom": 105, "cohesive_energy_eV_per_atom": 4.01, "band_gap_eV": 0.0, "states_at_fermi_level_per_eV_per_atom": 0.37, "unenhanced_sommerfeld_coefficient_mJ_per_K2_per_mol_of_atoms": 0.87, "density_g_per_cm3": 5.79, "volume_Å3_per_atom": 34.61, "magnetic_order": "none", "formation_energy_with_spin_orbit_eV_per_atom": -0.777, "band_gap_with_spin_orbit_eV": 0.0, "states_at_fermi_level_with_spin_orbit_per_eV_per_atom": 0.4, "dimensions_of_bonding": 3, "is_polar": false, "nearest_neighbours_Å": {"La–Sn": 3.32, "Sr–Sn": 3.38}, "neighbours": {"Sr": "4 Sn at 3.38 Å, 8 La at 4.12 Å and 2 Sr at 4.22 Å", "La": "6 Sn (2 at 3.32 and 4 at 3.45 Å), 1 La at 3.40 Å and 4 Sr at 4.12 Å", "Sn": "6 La (2 at 3.32 and 4 at 3.45 Å) and 2 Sr at 3.38 Å"}, "lowest_mixture_of_other_formulas": [{"formula": "La4Sn3", "space_group": "I-43d", "share_of_atoms": 0.7, "formation_energy_eV_per_atom": -0.931, "structure_is_by_analogy": true}, {"formula": "Sr2Sn", "space_group": "Pnma", "share_of_atoms": 0.3, "formation_energy_eV_per_atom": -0.753, "structure_is_from": "the Materials Project"}], "energy_above_that_mixture_meV_per_atom": 105}, "structure": {"cell": {"a": 9.061, "c": 4.215}, "sites": [["Sr", "2a", 0, 0, 0], ["La", "4h", 0.1327, 0.6327, 0.5], ["Sn", "4g", 0.333, 0.833, 0]], "relaxed_in": "r²SCAN", "before_relaxation": {"source": "a calculated one from the Alexandria database", "space_group": "P4/mbm", "cell": {"a": 9.232, "c": 4.05}, "sites": [["Sr", "2a", 0, 0, 0], ["La", "4h", 0.1323, 0.6323, 0.5], ["Sn", "4g", 0.3334, 0.8334, 0]]}}, "notes_on_the_results": {"notes": ["The formation energy is relative to fcc Sr (ferromagnetic in r²SCAN, unlike the real metal; the moments lower that metal by about 8 meV per Sr atom), double hcp La and grey Sn.", "No lower state came from starting with parallel spins. The first, coarse run had moments, which died in the relaxation."]}, "run_times": {"relaxation_and_ground_state": ["The learned potential PET-MAD, first guess at the structure, which DFT may not use (10 atoms): 13 s on 4 vCPUs (AMD EPYC).", "r²SCAN single point, 5 runs (10 atoms): from 9 s (90 k-points, light settings) to 38 s (24 k-points, spin-polarised) on 4 vCPUs (Intel Xeon), summing to 2.0 min.", "r²SCAN relaxation, 2 runs (10 atoms, 108 k-points, spin-polarised, 4 steps): 22 to 34 s each on 16 vCPUs (Intel Xeon).", "r²SCAN single point with band energies (10 atoms, 126 k-points, bands at 90 k-points): 14 s on 16 vCPUs (Intel Xeon).", "r²SCAN single point with density of states (10 atoms, 64 k-points, 512-point k-mesh for the density of states): 35 s on 4 vCPUs (Intel Xeon).", "r²SCAN+SOC single point with density of states (10 atoms, 64 k-points, 512-point k-mesh for the density of states): 30 s on 16 vCPUs (Intel Xeon).", "Together these used 38 vCPU-minutes."]}}